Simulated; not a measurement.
{"formula": "ErBO3", "space_group": "C2/c", "property": "band gap", "method": {"name": "HSE06, without phonons or spin–orbit coupling", "program": "our DFT code"}, "notes": ["HSE06's band edges were sought on its k-mesh, at points where the ground state's bands lie at or near their edges, and where its own levels pointed to a narrower gap. So a place that symmetry doesn't fix is usually taken from those bands, and is only rough.", "Real 4f levels can lie within the gap, and absorb light below it.", "Coordinates of k are in the reciprocal axes of the conventional cell.", "The remaining notes are on the crystal's structure and ground state.", "Er is calculated as trivalent, with its 4f electrons held in the core, so their moment and levels are left out. Its PAW file is pslibrary's, regenerated with an added f projector that was set by agreement with VASP."], "structure": {"cell": {"a": 11.207, "b": 6.481, "c": 9.479, "beta": 112.79}, "sites": [["Er", "4c", 0.25, 0.25, 0], ["Er", "8f", 0.0855, 0.2442, 0.4994], ["B", "4e", 0, 0.8254, 0.25], ["B", "8f", 0.1205, 0.4617, 0.2467], ["O", "4e", 0, 0.3638, 0.25], ["O", "8f", 0.0487, 0.0651, 0.8929], ["O", "8f", 0.1091, 0.3078, 0.7481], ["O", "8f", 0.1256, 0.4078, 0.1011], ["O", "8f", 0.2235, 0.4066, 0.3892]], "relaxed_in": "r²SCAN", "starting_structure": "a measured one from the Crystallography Open Database"}, "values": {"band_gap_eV": 7.44, "gap_type": "indirect, but nearly direct", "valence_top_at": "near k = (0.38, 0, 0.16)", "conduction_bottom_at": "zone-boundary point k = (1, 0, 0)", "least_direct_gap_eV": 7.47, "least_direct_gap_at": "zone-boundary point k = (1, 0, 0)"}, "ground_state": {"method": "r²SCAN", "program": "our DFT code", "energy_above_hull_meV_per_atom": 0, "band_gap_eV": 6.26, "magnetic_order_without_4f_moments": "none"}, "notes_on_the_results": {"on_the_method": {"known_error": "In our tests on 19 crystals other than halides to which it gave over 6 eV, HSE06 missed the measured gap, mostly an edge of absorption, by 0.65 eV on average, and was usually too narrow."}}, "run_times": {"this_property": ["Our DFT code, HSE06 single point with band energies (30 atoms, 18 k-points, bands at 5 k-points): 2.4 min on 16 vCPUs (AMD EPYC)."]}}